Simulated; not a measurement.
{"formula": "NaNb3O8", "space_group": "Ibam", "property": "surface energy and band edges", "of": {"face": "(1 0 1)", "termination": "half a plane of O, with O at 0.09 Å beneath it as cut"}, "method": {"name": "r²SCAN on a slab, with HSE06 for the band edges that are marked so", "program": "dft", "known_error": "In our tests on ten faces, ionisation energies were on average 0.4 eV off in HSE06 and 0.8 in r²SCAN, and up to 1.1 and 1.7 too low (MgO), and seven faces' affinities 0.3 and 0.4 eV off on average, and up to 0.9 and 1.2; the surface energy is untested."}, "notes": ["The band edges are the crystal's own, and leave out the face's states in the gap.", "The cut leaves half of one plane on each side, and a face that ends in a whole plane can have very different values.", "The cut breaks 15.3 Nb–O (1.94 to 2.39 Å) and 11.4 Na–O (2.46 to 2.65 Å) bonds per nm², for the two new faces together.", "The slab is bare and stoichiometric. A learned potential (PET-OMat) chose its cut and starting positions, from which r²SCAN relaxed it, with its middle held. A reconstruction may have been missed.", "The remaining notes are on the crystal's structure and ground state.", "A real form can lie above another if it is made at high pressure or temperature. DFT can also misrank two forms, as r²SCAN puts rutile above anatase, and hcp Co above bcc.", "The gap in r²SCAN is typically 20 to 30% too narrow, by our tests."], "structure": {"cell": {"a": 7.35, "b": 10.272, "c": 7.089}, "sites": [["Na", "4a", 0, 0, 0.25], ["Nb", "4b", 0.5, 0, 0.25], ["Nb", "8j", 0.2467, 0.2371, 0], ["O", "8j", 0.0183, 0.1653, 0], ["O", "8j", 0.1038, 0.5789, 0], ["O", "16k", 0.1992, 0.3619, 0.1995]], "relaxed_in": "r²SCAN", "starting_structure": "a measured one from the Crystallography Open Database", "slab": {"atoms": 96, "thickness_A": 20.4, "surface_cell": {"a": 7.24, "b": 7.24, "gamma": 90.3}}}, "values": {"surface_energy_J_per_m2": 1.03, "ionisation_energy_eV": 8.09, "electron_affinity_eV": 5.31, "ionisation_energy_hse06_eV": 8.87, "electron_affinity_hse06_eV": 5.08, "gap_at_face_eV": 2.54, "filled_surface_states_above_valence_top_eV": 0.24, "tensile_surface_stress_averaged_over_directions_N_per_m": 2.8, "outer_atoms_move_out_from_slab_middle_A": {"O": -0.26}}, "ground_state": {"method": "r²SCAN", "program": "dft", "energy_above_hull_meV_per_atom": 13, "magnetic_order": "none"}, "notes_on_the_results": {"notes": ["The remaining notes are on the crystal's structure and ground state.", "The crystal lies 13 meV per atom above another structure of this formula, one built by analogy with a form of LiNb₃O₈, in space group P2_1/c."]}, "run_times": {"this_property": ["The learned potential PET-OMat, first guess at the structure, which DFT may not use (24 atoms): 14 s on 4 vCPUs (AMD EPYC).", "The learned potential PET-OMat, screening and relaxations of candidate slabs, 3 runs (at most 128 atoms): from 1.9 min (1 face) to 14 min (13 faces) on 16 vCPUs (Intel Xeon), summing to 19 min.", "r²SCAN relaxation in a fixed cell, 8 runs (9 k-points, cell with vacuum): from 13 s (48 atoms, 8 steps) to 92 s (72 atoms, 7 steps) on 16 vCPUs, summing to 5.3 min.", "r²SCAN single point, 10 runs (cell with vacuum): from 12 s to 41 s (both of those: 72 atoms, 9 k-points) on 16 vCPUs, summing to 4.2 min.", "r²SCAN single point, 6 runs: from 23 s (24 atoms, 45 k-points) to 48 s (48 atoms, 4 k-points, cell with vacuum) on 4 vCPUs (Intel Xeon), summing to 3.5 min.", "r²SCAN single point with band energies, 4 runs (9 k-points, cell with vacuum): from 22 s (72 atoms, bands at 20 k-points) to 70 s (72 atoms, bands at 13 k-points) on 16 vCPUs, summing to 3.1 min.", "r²SCAN single point with band energies, 2 runs (24 atoms, bands at 1 k-point): 18 s (45 k-points) and 31 s (3×3×3 k-mesh) on 4 vCPUs (Intel Xeon).", "HSE06 single point with band energies (24 atoms, 45 k-points, bands at 4 k-points): 17 s on 16 vCPUs (AMD EPYC).", "HSE06 single point, 4 runs (4 k-points, cell with vacuum): from 22 s (48 atoms) to 92 s (72 atoms) on 16 vCPUs, summing to 3.9 min.", "Together these used 9.8 vCPU-hours.", "These runs were for 4 cuts of its faces together."]}}